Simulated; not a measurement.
{"formula": "LiC5H3O4N2·H2O", "space_group": "P1", "property": "refractive index and optical absorption", "method": {"name": "r²SCAN+rVV10 by independent particles, moved to HSE06's gap, without excitons, local fields, phonons or spin–orbit coupling", "program": "dft", "known_error": "In our tests on 54 crystals with direct gaps over 1.2 eV, it missed the refractive index measured below the gap by 3% on average, while Abbe numbers were about a quarter too high, and absorption near the edge was often only half the measured."}, "notes": ["Local fields would lower the index and the absorption most for light polarised perpendicular to its layers. In our tests on four layered semiconductors, that index less the one within the layers was 0.2 to 0.6 too high, so a large birefringence may be half the real one, and a small one many times too small or of the wrong sign.", "Coordinates of k are in the reciprocal axes of the conventional cell.", "The remaining notes are on the crystal's structure and ground state.", "The gap in r²SCAN+rVV10 is typically 20 to 30% too narrow, by our tests."], "structure": {"cell": {"a": 4.912, "b": 5.221, "c": 6.661, "alpha": 88.79, "beta": 78.18, "gamma": 78.93}, "sites": [["Li", "1a", 0.0007, 0.0003, 0.0029], ["C", "1a", 0.3885, 0.2966, 0.741], ["C", "1a", 0.6463, 0.2141, 0.387], ["C", "1a", 0.7614, 0.5241, 0.6031], ["C", "1a", 0.8115, 0.4026, 0.4173], ["C", "1a", 0.9214, 0.7272, 0.6542], ["O", "1a", 0.1267, 0.7713, 0.5199], ["O", "1a", 0.1964, 0.2592, 0.8818], ["O", "1a", 0.3054, 0.7877, 0.1178], ["O", "1a", 0.6753, 0.0913, 0.2235], ["O", "1a", 0.8339, 0.8317, 0.8277], ["N", "1a", 0.4446, 0.1701, 0.5542], ["N", "1a", 0.5569, 0.4699, 0.7596], ["H", "1a", 0.232, 0.7457, 0.2608], ["H", "1a", 0.3216, 0.0331, 0.5415], ["H", "1a", 0.4466, 0.8915, 0.1306], ["H", "1a", 0.5104, 0.5739, 0.8962], ["H", "1a", 0.9727, 0.4434, 0.2906]], "relaxed_in": "r²SCAN+rVV10", "starting_structure": "a measured one from the Crystallography Open Database"}, "values": {"refractive_index_at_long_wavelengths": 1.72, "electronic_permittivity": 2.95, "refractive_index_at_589_nm": 1.76, "refractive_index_at_589_nm_by_polarisation": {"at 53° from b": 1.45, "at 37° from a": 1.79, "at 27° from c": 1.99}, "birefringence_at_long_wavelengths": 0.476, "birefringence_at_589_nm": 0.541, "abbe_number": 22, "onset_of_direct_absorption_at_1_per_μm_eV": 4.16, "onset_above_band_gap_eV": 0.05, "onset_of_direct_absorption_at_10_per_μm_eV": 4.16, "direct_absorption_at_589_nm_per_μm": 0, "efficiency_of_an_ideal_solar_cell_0.5_μm_thick_by_direct_absorption_percent": 0.0}, "ground_state": {"method": "r²SCAN+rVV10", "program": "dft", "energy_above_hull_meV_per_atom": 84, "magnetic_order": "none"}, "notes_on_the_results": {"notes": ["Every transition is moved up by 0.88 eV, which makes the least direct gap 4.16 eV, as in HSE06. The band gap in HSE06 is 4.12 eV, and without phonons nothing is absorbed between the two.", "The transition across r²SCAN+rVV10's least direct gap, at the zone-boundary point k = (0, 0.5, 0), is weak: its Kane energy 2|p|²/m is 0.73 eV, as a mean over polarisations. The first transition at that point whose mean Kane energy is 1 eV or more lies 2.08 eV higher. But absorption is strong just above that gap, so the transition across the least direct gap doesn't describe the edge.", "Some polarisation reaches 1 per μm at 4.16 eV, and at 4.79 eV all of them do, a spread of 0.62 eV. The first polarisation lies at 37° from c and the last at 24° from b, 77° apart.", "Up to 11 eV, the mean ε₂, smoothed, has 6 peaks, of which the lowest in energy and the most prominent are 2.3 at 4.3 eV, 2.8 at 6.3 eV, 2.9 at 7.2 eV and 3.7 at 7.6 eV.", "The onsets share the error of HSE06's gap. In our tests on crystals other than halides to which it gave 4 to 6 eV, HSE06 missed 14 measured band gaps by 0.4 eV on average, nearly always too narrow, and 28 edges of absorption by as much, either way."]}, "run_times": {"this_property": ["HSE06 single point with band energies (18 atoms, 36 k-points, bands at 5 k-points): 26 s on 16 vCPUs (AMD EPYC).", "r²SCAN+rVV10 single point with independent-particle optics, 2 runs (18 atoms, 120 k-points): 17 s (1 k-point for the optics, 26 empty bands) and 61 s (42 empty bands) on 16 vCPUs (AMD EPYC).", "Together these used 28 vCPU-minutes."]}}